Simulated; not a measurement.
{"material": "amorphous Zr₀.₈Ga₀.₂O₁.₉ on monolayer MoS₂", "family": "amorphous insulators on monolayer channels", "design": {"channel": "MoS2", "host": "Zr", "guest": "Ga", "share": 0.2, "nitrogen": 0}, "what": "one periodic stack of amorphous Zr₀.₈Ga₀.₂O₁.₉ and monolayer MoS₂, with two interfaces", "formula": "Ga8Mo12Zr32H8O80S24", "method": "A stack is periodic, with one perfect trigonal prismatic sheet of 12 formula units between the two faces of a film of the insulator. The film was melted and quenched alone by the learned potential PET-MAD, with every mass set to 25 u, and four hydrogens on each face, which extra anions balance (two H₂O in an oxide). Restraints kept it within 21 Å, the anions apart, and each hydrogen on an anion near its face. That potential, with D3's dispersion, laid the sheet on the film and set the stack's height. Then r²SCAN+rVV10 relaxed its atoms for up to about eight steps at Γ, and r²SCAN at one other k-point lined up the sheet and the film's middle by the potentials at their atoms. The insulator's edges are medians over 6 cells of the glass alone, which PET-MAD quenched and r²SCAN relaxed. They are from PBE0 with 1/ε∞ of exact exchange, in one snapshot of PET-MAD's zero-point and 300 K vibrations. The sheet is cut from the 2H crystal, as r²SCAN+rVV10 relaxes that. Its edges are the free sheet's in HSE06, each moved as spin–orbit coupling moves r²SCAN's. The code is our DFT code, but for the crystal, the spin–orbit shifts and the glass's ε∞, which are VASP's.", "check_against_measurements": {"summary": "This method failed its check, against 20 barriers for holes by photoemission on MoS₂ and WS₂ of one or more layers. A change of insulator was 1.31 eV off (root mean square), where 0.5 was allowed and predicting no change gives 1.28. The values were 1.0 eV off, and the worst, one each of TiO₂ and ZnO, 2.5 eV. Three changes of channel on silica were 0.95 eV off, against 0.57. Six conduction edges by internal photoemission were from 0.4 eV too low to 1.4 eV too high. These figures are from before hydrogen was tethered to the anions in the melt. The channel's gap, which the barrier for electrons subtracts, is unchecked, as are the density, the permittivity and the bonds.", "properties": {}}, "caveats": ["The barriers rest on the dipoles of the film's faces, which the potential and the assumed amount of hydrogen set, and the standard errors leave that out. The potential feels no long-range field, and nothing keeps a film unpolarised. So a stack's barriers are for the film's middle, between faces whose own can differ by 2 eV. An insulator that is grown on a sheet may meet it quite differently, and its screening of the sheet's gap isn't included.", "A stack has a gap if r²SCAN gives it over 0.3 eV at its one k-point. The others are averaged in, and the mean is unsound if they are the majority.", "By our own rule, a cell is partly crystallised if its cations' strongest Bragg peak is over half a perfect crystal's. Glassy ones have 0.15 to 0.4 of it, and some lie between.", "The hybrid's gaps of these glasses can miss those of real films by about 2 eV either way. Silica's is 9.9 eV against a measured 8.9 (Afanas'ev and Stesmans, 2000).", "The quick quench leaves defects in some films, such as molecules of water, or silicon with under four anions."], "against_photoemission": "This very pair wasn't compared. In the check's ZrO₂ on monolayer MoS₂, the barrier for holes is 1.51 eV below one group's measured value. In the check's ZrO₂ on multilayer MoS₂, the barrier for holes is 0.23 eV above one group's measured value. Those two groups' measurements conflict by about 1.7 eV, once the calculated change with thickness is allowed for. This design may miss by another amount.", "this_stack": {"electron_barrier_ev": 1.499, "hole_barrier_ev": 1.946, "r2scan_gap_at_one_k_point_ev": 2.115}, "mean_of_all_stacks": {"electron_barrier_ev": 1.73, "hole_barrier_ev": 1.715, "percent_with_a_gap": 100.0}, "partly_crystallised": false, "strongest_bragg_peak_of_the_cations": 0.295, "closest_pair_across_without_hydrogen": {"atoms": "S–O", "angstrom": 2.83}, "hydrogens_on_no_anion": 0, "oxygens_with_two_or_more_hydrogens": 0, "quench_ps": 14.1, "structure_from_learned_potential": {"lattice_angstrom": [[11.0, 0.0, 0.0], [-5.5, 9.526, 0.0], [0.0, 0.0, 24.907]], "sites_fractional": [["Mo", 0.1657, 0.6578, 0.0661], ["S", 0.8352, 0.3261, 0.004], ["S", 0.8344, 0.3265, 0.1287], ["Mo", 0.333, 0.9915, 0.0668], ["S", 0.0005, 0.6598, 0.0038], ["S", 0.0005, 0.6587, 0.129], ["Mo", 0.1666, 0.1591, 0.0674], ["S", 0.8341, 0.826, 0.0042], ["S", 0.8335, 0.8263, 0.1291], ["Mo", 0.3332, 0.4922, 0.0669], ["S", 0.0015, 0.1595, 0.0045], ["S", 1.0, 0.1592, 0.1295], ["Mo", 0.5, 0.8253, 0.0665], ["S", 0.1672, 0.4916, 0.0042], ["S", 0.167, 0.4931, 0.1293], ["Mo", 0.5004, 0.3259, 0.0665], ["S", 0.1659, 0.9927, 0.0052], ["S", 0.1666, 0.9917, 0.1296], ["Mo", 0.6674, 0.6594, 0.0665], ["S", 0.3328, 0.3252, 0.0047], ["S", 0.3343, 0.3263, 0.1295], ["Mo", 0.8349, 0.9929, 0.0665], ["S", 0.4998, 0.6584, 0.0042], ["S", 0.5007, 0.6598, 0.129], ["Mo", 0.6677, 0.1595, 0.0664], ["S", 0.3333, 0.825, 0.004], ["S", 0.3311, 0.8231, 0.1281], ["Mo", 0.8355, 0.4932, 0.0661], ["S", 0.5002, 0.159, 0.0041], ["S", 0.501, 0.1599, 0.1287], ["Mo", 0.9999, 0.8249, 0.0669], ["S", 0.6676, 0.4928, 0.004], ["S", 0.6695, 0.493, 0.1285], ["Mo", 0.0013, 0.3257, 0.0668], ["S", 0.6676, 0.9926, 0.0041], ["S", 0.6681, 0.9932, 0.1285], ["Zr", 0.9712, 0.9862, 0.512], ["O", 0.4999, 0.5392, 0.6825], ["O", 0.3, 0.437, 0.4669], ["O", 0.6278, 0.5712, 0.3602], ["O", 0.3946, 0.6755, 0.26], ["O", 0.1166, 0.1506, 0.4609], ["O", 0.9524, 0.9592, 0.7716], ["Zr", 0.0543, 0.7218, 0.3334], ["Zr", 0.2102, 0.5424, 0.4352], ["Zr", 0.5706, 0.1781, 0.7439], ["O", 0.1104, 0.3366, 0.5526], ["O", 0.6273, 0.1611, 0.4763], ["Zr", 0.7357, 0.0998, 0.5167], ["O", 0.1634, 0.839, 0.7347], ["O", 0.3238, 0.2425, 0.3657], ["O", 0.8108, 0.3327, 0.5429], ["O", 0.503, 0.3121, 0.7069], ["O", 0.5423, 0.2265, 0.5919], ["Zr", 0.3867, 0.7301, 0.5457], ["Zr", 0.936, 0.7668, 0.7682], ["O", 0.9083, 0.5585, 0.3922], ["O", 0.7553, 0.1805, 0.7635], ["Zr", 0.7009, 0.9279, 0.6332], ["O", 0.395, 0.7283, 0.46], ["Zr", 0.6485, 0.632, 0.5438], ["Zr", 0.4425, 0.4244, 0.4107], ["O", 0.3689, 0.0012, 0.445], ["O", 0.3228, 0.3619, 0.7757], ["Ga", 0.179, 0.6749, 0.7412], ["Zr", 0.4766, 0.7942, 0.7728], ["Zr", 0.3223, 0.5292, 0.653], ["O", 0.2258, 0.5995, 0.6016], ["Zr", 0.5325, 0.488, 0.7607], ["O", 0.7675, 0.5531, 0.5027], ["O", 0.3292, 0.6691, 0.7098], ["Zr", 0.6909, 0.5193, 0.2929], ["O", 0.5035, 0.4101, 0.5419], ["Ga", 0.6791, 0.9976, 0.3406], ["O", 0.2783, 0.7319, 0.8058], ["O", 0.4499, 0.0459, 0.6863], ["O", 0.1441, 0.3513, 0.6862], ["O", 0.793, 0.8043, 0.4772], ["O", 0.9593, 0.8295, 0.5647], ["O", 0.0324, 0.4991, 0.3083], ["O", 0.3405, 0.8873, 0.5404], ["O", 0.6088, 0.8792, 0.5224], ["Ga", 0.8724, 0.6954, 0.6198], ["Zr", 0.8121, 0.0258, 0.7613], ["Ga", 0.7406, 0.2779, 0.6146], ["Zr", 0.2031, 0.1812, 0.2985], ["O", 0.7247, 0.7736, 0.6067], ["O", 0.2201, 0.6839, 0.3757], ["O", 0.0279, 0.3669, 0.4136], ["O", 0.034, 0.9788, 0.271], ["O", 0.9277, 0.7999, 0.3753], ["O", 0.6705, 0.9107, 0.8229], ["Zr", 0.7762, 0.6291, 0.4254], ["O", 0.4551, 0.5997, 0.5726], ["O", 0.0097, 0.5218, 0.7365], ["O", 0.3254, 0.5115, 0.3697], ["Zr", 0.3935, 0.8758, 0.4008], ["O", 0.327, 0.1324, 0.2588], ["O", 0.6677, 0.0865, 0.5982], ["Zr", 0.2631, 0.9109, 0.8222], ["Zr", 0.2355, 0.0631, 0.4239], ["Zr", 0.2367, 0.5342, 0.3028], ["O", 0.9921, 0.6253, 0.5914], ["O", 0.3841, 0.2433, 0.4688], ["O", 0.1909, 0.7802, 0.2712], ["Zr", 0.1592, 0.1972, 0.7519], ["Ga", 0.9029, 0.9151, 0.3283], ["Zr", 0.1248, 0.8004, 0.5435], ["O", 0.469, 0.9934, 0.7883], ["O", 0.9979, 0.2234, 0.7726], ["O", 0.0375, 0.0927, 0.3585], ["O", 0.4821, 0.8417, 0.6178], ["O", 0.9434, 0.7871, 0.6819], ["Ga", 0.1335, 0.9269, 0.6755], ["O", 0.6225, 0.4035, 0.4259], ["O", 0.8864, 0.6648, 0.2827], ["O", 0.5568, 0.3158, 0.8036], ["O", 0.6395, 0.8896, 0.7141], ["O", 0.9436, 0.3321, 0.6301], ["O", 0.4844, 0.9708, 0.2213], ["O", 0.2263, 0.9336, 0.3563], ["O", 0.1423, 0.616, 0.5034], ["O", 0.1021, 0.9053, 0.4786], ["Ga", 0.6165, 0.7985, 0.4563], ["O", 0.5998, 0.9012, 0.4042], ["O", 0.8779, 0.0887, 0.6781], ["O", 0.7404, 0.8956, 0.3059], ["O", 0.217, 0.9144, 0.6151], ["O", 0.8799, 0.0553, 0.573], ["O", 0.7119, 0.356, 0.3111], ["Zr", 0.0302, 0.4698, 0.566], ["Zr", 0.9312, 0.3263, 0.7152], ["O", 0.3236, 0.9758, 0.8954], ["O", 0.5068, 0.6419, 0.7934], ["Zr", 0.0574, 0.1926, 0.6222], ["O", 0.1991, 0.3498, 0.2747], ["O", 0.5021, 0.9858, 0.3324], ["Zr", 0.4385, 0.0047, 0.6113], ["O", 0.5697, 0.6087, 0.4587], ["O", 0.1412, 0.1135, 0.5638], ["Zr", 0.6192, 0.3332, 0.5005], ["O", 0.0523, 0.7896, 0.8306], ["O", 0.7447, 0.6118, 0.7733], ["O", 0.1435, 0.0995, 0.679], ["O", 0.8607, 0.0754, 0.4654], ["O", 0.737, 0.3056, 0.6858], ["O", 0.2575, 0.0958, 0.7947], ["O", 0.7035, 0.5325, 0.6096], ["O", 0.5452, 0.5021, 0.2424], ["Zr", 0.3548, 0.9709, 0.2761], ["Zr", 0.278, 0.3015, 0.5274], ["Zr", 0.8715, 0.376, 0.3545], ["O", 0.826, 0.1704, 0.3604], ["Zr", 0.508, 0.3805, 0.6336], ["O", 0.3083, 0.3401, 0.6145], ["Ga", 0.982, 0.1787, 0.4103], ["H", 0.4726, 0.6593, 0.2541], ["H", 0.4812, 0.4412, 0.2154], ["H", 0.0224, 0.9198, 0.2407], ["H", 0.4922, 0.887, 0.2219], ["H", 0.2691, 0.9702, 0.9264], ["H", 0.3406, 0.1783, 0.8086], ["H", 0.6777, 0.8353, 0.8395], ["H", 0.6043, 0.3315, 0.8374]]}, "structure_after_r2scan": {"lattice_angstrom": [[11.0, 0.0, 0.0], [-5.5, 9.526, 0.0], [0.0, 0.0, 24.907]], "sites_fractional": [["Mo", 0.1759, 0.6431, 0.0714], ["S", 0.8436, 0.3098, 0.0097], ["S", 0.8433, 0.3106, 0.1352], ["Mo", 0.3437, 0.977, 0.0724], ["S", 0.0093, 0.644, 0.0091], ["S", 0.0101, 0.6428, 0.1349], ["Mo", 0.1766, 0.144, 0.0732], ["S", 0.8433, 0.8105, 0.0099], ["S", 0.8429, 0.8099, 0.1355], ["Mo", 0.3433, 0.4776, 0.0723], ["S", 0.0104, 0.1435, 0.0102], ["S", 0.0095, 0.1438, 0.1358], ["Mo", 0.5098, 0.8107, 0.0718], ["S", 0.1762, 0.4759, 0.0094], ["S", 0.1767, 0.4782, 0.1351], ["Mo", 0.5102, 0.3107, 0.0722], ["S", 0.1758, 0.9774, 0.0107], ["S", 0.1765, 0.9757, 0.1355], ["Mo", 0.6767, 0.6439, 0.0724], ["S", 0.3426, 0.3099, 0.01], ["S", 0.3442, 0.3118, 0.1353], ["Mo", 0.8434, 0.977, 0.0726], ["S", 0.5101, 0.6437, 0.0094], ["S", 0.5102, 0.6451, 0.1345], ["Mo", 0.6765, 0.1438, 0.0725], ["S", 0.3433, 0.8107, 0.009], ["S", 0.341, 0.8078, 0.1337], ["Mo", 0.8438, 0.477, 0.072], ["S", 0.5103, 0.1441, 0.0096], ["S", 0.5102, 0.1448, 0.1347], ["Mo", 0.0093, 0.8094, 0.0726], ["S", 0.6767, 0.4772, 0.0095], ["S", 0.6785, 0.4773, 0.1348], ["Mo", 0.0101, 0.3102, 0.0726], ["S", 0.6774, 0.9777, 0.0096], ["S", 0.6764, 0.9769, 0.1349], ["Zr", 0.9684, 0.9907, 0.5101], ["O", 0.4961, 0.5418, 0.6805], ["O", 0.298, 0.4417, 0.4645], ["O", 0.6286, 0.5762, 0.3576], ["O", 0.3997, 0.6813, 0.2575], ["O", 0.1136, 0.1561, 0.4588], ["O", 0.9498, 0.9639, 0.7696], ["Zr", 0.0522, 0.7268, 0.3318], ["Zr", 0.2087, 0.5475, 0.4332], ["Zr", 0.5661, 0.1809, 0.7421], ["O", 0.1071, 0.3405, 0.551], ["O", 0.625, 0.1648, 0.4734], ["Zr", 0.7315, 0.1033, 0.5147], ["O", 0.161, 0.8423, 0.7331], ["O", 0.3198, 0.248, 0.3637], ["O", 0.8073, 0.3368, 0.5403], ["O", 0.5019, 0.3172, 0.7048], ["O", 0.5404, 0.2304, 0.59], ["Zr", 0.3841, 0.7329, 0.5444], ["Zr", 0.9333, 0.7712, 0.7657], ["O", 0.9078, 0.5645, 0.3911], ["O", 0.7509, 0.1835, 0.7616], ["Zr", 0.6988, 0.9316, 0.6315], ["O", 0.3938, 0.733, 0.4586], ["Zr", 0.6471, 0.6359, 0.5416], ["Zr", 0.4396, 0.4296, 0.4082], ["O", 0.3632, 0.0055, 0.4444], ["O", 0.319, 0.3641, 0.7727], ["Ga", 0.1755, 0.6777, 0.7397], ["Zr", 0.4736, 0.7966, 0.7712], ["Zr", 0.3169, 0.5305, 0.6521], ["O", 0.2236, 0.6012, 0.6], ["Zr", 0.5292, 0.4909, 0.7591], ["O", 0.7645, 0.5562, 0.5004], ["O", 0.3258, 0.6724, 0.7081], ["Zr", 0.6912, 0.5271, 0.2898], ["O", 0.5022, 0.4141, 0.5404], ["Ga", 0.6756, 0.0037, 0.3392], ["O", 0.2749, 0.7346, 0.8042], ["O", 0.442, 0.0514, 0.6841], ["O", 0.1385, 0.3541, 0.684], ["O", 0.7898, 0.808, 0.4759], ["O", 0.9558, 0.833, 0.5625], ["O", 0.0316, 0.5076, 0.3072], ["O", 0.3383, 0.8901, 0.5389], ["O", 0.6063, 0.8834, 0.5207], ["Ga", 0.8709, 0.7011, 0.6179], ["Zr", 0.8089, 0.0308, 0.7598], ["Ga", 0.737, 0.2812, 0.6122], ["Zr", 0.199, 0.1888, 0.2964], ["O", 0.7218, 0.7767, 0.6052], ["O", 0.2197, 0.6908, 0.3749], ["O", 0.0255, 0.3724, 0.4126], ["O", 0.0311, 0.9841, 0.2696], ["O", 0.9252, 0.8051, 0.3739], ["O", 0.6662, 0.9148, 0.8211], ["Zr", 0.7741, 0.6337, 0.4231], ["O", 0.454, 0.6034, 0.5698], ["O", 0.0059, 0.5253, 0.7346], ["O", 0.3253, 0.52, 0.3678], ["Zr", 0.3923, 0.8823, 0.4006], ["O", 0.3232, 0.1385, 0.2577], ["O", 0.6647, 0.0895, 0.5963], ["Zr", 0.2597, 0.9133, 0.8212], ["Zr", 0.2333, 0.0703, 0.4219], ["Zr", 0.2378, 0.5463, 0.3008], ["O", 0.9917, 0.6313, 0.5893], ["O", 0.3819, 0.2501, 0.4665], ["O", 0.1933, 0.7835, 0.271], ["Zr", 0.1543, 0.1984, 0.7506], ["Ga", 0.9004, 0.9202, 0.3268], ["Zr", 0.1229, 0.8061, 0.5409], ["O", 0.4647, 0.9958, 0.7859], ["O", 0.9939, 0.2268, 0.7708], ["O", 0.0351, 0.0985, 0.3568], ["O", 0.4802, 0.8455, 0.6161], ["O", 0.9433, 0.7932, 0.6798], ["Ga", 0.1345, 0.9325, 0.6739], ["O", 0.6198, 0.4074, 0.4234], ["O", 0.8875, 0.6744, 0.2805], ["O", 0.5505, 0.3175, 0.8023], ["O", 0.6358, 0.8931, 0.7124], ["O", 0.9392, 0.3375, 0.6278], ["O", 0.4851, 0.969, 0.2248], ["O", 0.2235, 0.9399, 0.3544], ["O", 0.1407, 0.62, 0.5017], ["O", 0.0986, 0.9113, 0.4768], ["Ga", 0.6139, 0.8026, 0.4544], ["O", 0.5987, 0.9086, 0.4033], ["O", 0.8745, 0.0938, 0.6765], ["O", 0.7377, 0.9015, 0.3052], ["O", 0.2145, 0.9201, 0.6127], ["O", 0.8769, 0.0581, 0.5714], ["O", 0.7143, 0.3658, 0.3077], ["Zr", 0.0265, 0.4739, 0.5637], ["Zr", 0.9271, 0.3295, 0.7131], ["O", 0.3215, 0.9772, 0.8943], ["O", 0.5027, 0.644, 0.7919], ["Zr", 0.0544, 0.1966, 0.6198], ["O", 0.1967, 0.3596, 0.2744], ["O", 0.4994, 0.9939, 0.333], ["Zr", 0.4359, 0.0083, 0.6092], ["O", 0.568, 0.6127, 0.4563], ["O", 0.1389, 0.1187, 0.5615], ["Zr", 0.6161, 0.3366, 0.4979], ["O", 0.0492, 0.793, 0.8283], ["O", 0.7418, 0.616, 0.7701], ["O", 0.1403, 0.1032, 0.6774], ["O", 0.8579, 0.0795, 0.4638], ["O", 0.7326, 0.3062, 0.6837], ["O", 0.2538, 0.0985, 0.7936], ["O", 0.7027, 0.5373, 0.6078], ["O", 0.5349, 0.5052, 0.2431], ["Zr", 0.3518, 0.9777, 0.276], ["Zr", 0.2758, 0.3079, 0.5256], ["Zr", 0.87, 0.3823, 0.3526], ["O", 0.8235, 0.1769, 0.3587], ["Zr", 0.5062, 0.3856, 0.6316], ["O", 0.3053, 0.3441, 0.6127], ["Ga", 0.9792, 0.1842, 0.4087], ["H", 0.4697, 0.6534, 0.2506], ["H", 0.47, 0.4366, 0.2181], ["H", 0.02, 0.925, 0.2392], ["H", 0.487, 0.8817, 0.2277], ["H", 0.2744, 0.9777, 0.9268], ["H", 0.3376, 0.1806, 0.8075], ["H", 0.675, 0.8425, 0.8397], ["H", 0.5958, 0.3307, 0.8366]]}, "definitions": "The barrier for holes is the channel's valence edge less the insulator's, and that for electrons is the insulator's conduction edge less the channel's. By our own rule, the glass's valence edge passes over one filled level for every 20 anions, which in oxides usually puts it 0.2 to 0.7 eV under the highest, and with nitrogen can put it further. Its conduction edge passes over up to as many empty levels that are spread over fewer than ten atoms.", "run_times": ["r²SCAN and HSE06 on the channel in our DFT code, 2 runs (3 to 12 atoms): 8 to 30 s each on 16 vCPUs (AMD EPYC, Intel Xeon).", "melt, quench and vibrations of the glass with PET-MAD, 6 runs (116 atoms): 1,118 to 2,377 s each on 4 vCPUs (AMD EPYC, Intel Xeon).", "r²SCAN relaxation of the glass in our DFT code, 6 runs (116 atoms): 289 to 874 s each on 16 vCPUs (AMD EPYC, Intel Xeon).", "levels of the glass in our DFT code, once with HSE06 and twice with dielectric-dependent PBE0, 6 runs (116 atoms): 383 to 644 s each on 16 vCPUs (AMD EPYC, Intel Xeon).", "melt and quench of the film with PET-MAD, 16 runs (128 atoms): 2,256 to 2,701 s each on 4 vCPUs (AMD EPYC).", "relaxation of the sheet on the film with PET-MAD and D3, 16 runs (164 atoms): 298 to 764 s each on 4 vCPUs (AMD EPYC).", "r²SCAN+rVV10 relaxation of the stack in our DFT code, 16 runs (164 atoms): 52 to 127 s each on 16 vCPUs (AMD EPYC)."]}